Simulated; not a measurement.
{"formula": "Rb6VP4", "space_group": "P6_3mc", "property": "relaxed structure and formation energy", "method": {"name": "r²SCAN+rVV10", "program": "dft"}, "notes": ["A learned potential took the relaxation's first steps, and DFT finished it. No distortion of lower symmetry was looked for, except any that an order of spins or orbitals brings, so the crystal may be unstable against one.", "The hull is built from a list of measured and predicted phases of these elements, in the same method. Most of those were relaxed by a learned potential and then loosely by DFT, which in a few left the potential's cell as it was.", "In our tests the cohesive energies of 22 transition metals missed by 0.4 eV per atom on average, and a compound carries its elements' errors in proportion.", "The states at the Fermi level are averaged over about 0.1 eV.", "A label such as Rb1 counts that element's sites, in the structure's order.", "The formation energy is relative to bcc Rb, bcc V and black P (measured enthalpies usually start from red P or else from white P, which lies higher).", "Our list of phases has no other structure of this formula, so none was compared.", "r²SCAN+rVV10 can give a metal moments that are too large, or that the real one lacks, and can choose the wrong order."], "values": {"formation_energy_eV_per_atom": -0.494, "energy_above_hull_meV_per_atom": 8, "cohesive_energy_eV_per_atom": 2.68, "band_gap_eV": 0.0, "states_at_fermi_level_per_eV_per_atom": 0.92, "unenhanced_sommerfeld_coefficient_mJ_per_K2_per_mol_of_atoms": 2.16, "density_g_per_cm3": 3.02, "volume_Å3_per_atom": 34.42, "magnetic_order": "ferromagnetic", "kind_of_order_is_decided_in_this_method": true, "net_moment_μB_per_formula_unit": 1.0, "dimensions_of_bonding": 3, "is_polar": true, "nearest_neighbours_Å": {"V–P": 2.26, "Rb–P": 3.36}, "neighbours": {"Rb1": "4 P (2 at 3.36 and 2 at 3.47 Å) [RbP₄, with angles of 67, 102, 110 and 139°]", "Rb2": "6 P at 3.42 to 3.82 Å, 1 V at 3.66 Å and 2 Rb at 3.79 Å", "V": "4 P (1 at 2.26 and 3 at 2.29 Å) [VP₄ tetrahedron]", "P1": "1 V at 2.26 Å and 9 Rb (3 at 3.36, 3 at 3.63 and 3 at 3.82 Å)", "P2": "1 V at 2.29 Å and 7 Rb at 3.36 to 3.49 Å"}, "lowest_mixture_of_other_formulas": [{"formula": "Rb5P4", "space_group": "C2/m", "share_of_atoms": 0.497, "formation_energy_eV_per_atom": -0.521, "structure_is_by_analogy": true}, {"formula": "Rb3P", "space_group": "P6_3/mmc", "share_of_atoms": 0.359, "formation_energy_eV_per_atom": -0.301, "structure_is_by_analogy": true}, {"formula": "V12P7", "space_group": "P-6", "share_of_atoms": 0.144, "formation_energy_eV_per_atom": -0.937, "structure_is_from": "the Materials Project"}], "energy_above_that_mixture_meV_per_atom": 8}, "structure": {"cell": {"a": 10.269, "c": 8.292}, "sites": [["Rb", "6c", 0.1445, 0.8555, 0], ["Rb", "6c", 0.4666, 0.5334, 0.3131], ["V", "2b", "1/3", "2/3", 0.7081], ["P", "2b", "1/3", "2/3", 0.9809], ["P", "6c", 0.211, 0.789, 0.6206]], "relaxed_in": "r²SCAN+rVV10", "before_relaxation": {"source": "a calculated one from the Alexandria database", "space_group": "P6_3mc", "cell": {"a": 10.416, "c": 8.407}, "sites": [["Rb", "6c", 0.1451, 0.8549, 0], ["Rb", "6c", 0.4672, 0.5328, 0.3182], ["V", "2b", "1/3", "2/3", 0.7102], ["P", "2b", "1/3", "2/3", 0.9819], ["P", "6c", 0.2115, 0.7885, 0.6246]]}}, "notes_on_the_results": {"notes": ["Its Fermi level lies about 0.3 eV below a gap of about 0.5 eV, with 2 holes between them for every 22 atoms."], "on_the_method": {"known_error": "On compounds with a large volume per atom in our tests, it missed measured formation enthalpies by 0.06 eV per atom and volumes by 1.7% on average. Its competing phases and elements may have used any of our builds. Put on one zero, their energies agreed within 0.13 meV per atom in nine of ten, but about one magnetic run in fifty ended in another state."}}, "run_times": {"relaxation_and_ground_state": ["The learned potential PET-OMat, first guess at the structure, which DFT may not use (22 atoms): 11 s on 4 vCPUs (AMD EPYC).", "r²SCAN+rVV10 single point, 11 runs: from 12 s (22 atoms, 80 k-points, light settings) to 3.4 min (44 atoms, 108 k-points, spin-polarised) on 16 vCPUs (Intel Xeon), summing to 11 min.", "r²SCAN+rVV10 relaxation (22 atoms, 80 k-points, spin-polarised, 6 steps): 1.8 min on 16 vCPUs (Intel Xeon).", "r²SCAN+rVV10 single point with band energies, 2 runs (22 atoms, 6×6×6 k-mesh, spin-polarised): 1.8 min (bands at 60 k-points) and 2.0 min (bands at 28 k-points) on 16 vCPUs (Intel Xeon).", "Together these used 4.4 vCPU-hours."]}}